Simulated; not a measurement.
{"formula": "MgBeS2", "space_group": "I-42d", "property": "point defect", "of": {"defect": "Li on Mg's site"}, "method": {"name": "r²SCAN supercell at one k-point, searched from several starting structures in PBEsol, corrected for its size, and set against HSE06's band edges", "program": "VASP 6.6.1, with our DFT code for the band edges and the permittivity, and pydefect 0.10.1 for the correction", "known_error": "Twenty-four acceptors' levels were 0.26 eV from measured ones on average, and mostly too deep, and localised holes were up to 0.8 eV too deep; formation energies were 0.5 eV off for Schottky and Frenkel pairs, nearly all in halides, and a like calculation of neutral oxygen vacancies was 0.8 eV off."}, "notes": ["Charges from +3 to −1 were calculated, in a supercell of 48 atoms whose images lie 9.9 Å apart. There, at one mean-value k-point, away from Γ, VASP relaxed 17 defect structures with PBEsol, and then, with r²SCAN, the best at each charge that the defect held. A relaxation stops, often at its first step in the second functional, once it is predicted to gain under 4 meV more in the first or 8 meV in the second, and that gain is counted. One that runs out of steps may have up to 50 meV left. The size correction (after Kumagai and Oba) uses a static permittivity of 7.1 to 7.4 by axis.", "This Li has no valence electron left to give once the defect's charge is −1, so at +1 the further holes are on the host's atoms. Only the nearest neighbours are listed, so longer bonds may be left out. HSE06 often makes so wide a gap too narrow, by a few tenths of an eV or, in the widest, by over 2 eV, so levels may lie further from one edge or both than is given, and one just inside the true gap may be missed. The edges' error also passes into the formation energies of charged states, and of those with a shallow or localised carrier.", "The remaining notes are on the crystal's structure and ground state.", "The gap in r²SCAN is typically 20 to 30% too narrow, by our tests."], "caution": "Some of these results are doubtful; see the notes after them.", "values": {"host_band_gap_eV": 4.18, "stable_charges": [1, 0, -1], "transition_levels": [{"charges": "+1/0", "above_valence_band_eV": null, "below_conduction_band_eV": null}, {"charges": "0/-1", "above_valence_band_eV": 1.0, "below_conduction_band_eV": 3.18, "kind": "hole localised at the defect"}], "formation_energy_with_fermi_level_at_valence_band_top_eV": {"+1": 0.61, "0": 0.95, "-1": 1.95}, "formation_energy_with_fermi_level_in_mid_gap_eV": -0.14, "growth_for_these_energies": {"favours_the_defect": "most", "chemical_potentials_from_elements_at_0_K_eV": {"Li": -2.27, "Mg": -3.35}, "in_equilibrium_with": ["the phases into which the crystal would decompose, in its place", "elemental S", "solid MgS from the Materials Project", "solid Li₂S from the Materials Project"]}, "unpaired_electrons": {"+1": 0, "0": 1, "-1": 0}, "capture_of_a_carrier": {"charge_before": 0, "captures": "electron", "zero_phonon_line_eV": 3.18, "relaxation_energy_eV": 0.69, "mean_phonon_energy_meV": 46, "huang_rhys_factor": 15.1, "classical_barrier_to_nonradiative_capture_eV": 2.23, "emission_peak_if_radiative_eV": 2.49, "emission_width_at_300_K_eV": 0.5}}, "structure": {"cell": {"a": 5.361, "c": 10.105}, "sites": [["Mg", "4a", 0, 0, 0], ["Be", "4b", 0, 0, 0.5], ["S", "8d", 0.2986, 0.25, 0.125]], "relaxed_in": "r²SCAN", "starting_structure": "a calculated one from the Alexandria database"}, "ground_state": {"method": "r²SCAN", "program": "our DFT code", "energy_above_hull_meV_per_atom": 63, "magnetic_order": "none"}, "notes_on_the_results": {"notes": ["Aligned by the mean electrostatic potential, HSE06's valence-band top lies 0.44 eV below r²SCAN's, and its conduction-band bottom 0.08 eV above r²SCAN's, whose gap is 3.66 eV with the supercell's settings. Unless it is said below, a deep level stays put while those edges move, so its depth changes by that edge's shift.", "The level (+1/0) isn't settled, since if the localised hole comes out too deep, it comes out too near the valence band. The crossing (+1/−1) doesn't depend on that, and lies 0.67 eV above the valence-band top. At the level (0/−1) the hole is localised on a single S (one with 2 Be, 1 Li and 1 Mg neighbours). Its energy is taken from the orbital that it empties, in the distorted cell with that orbital filled, since r²SCAN would spread it out, and moves with the valence-band top from r²SCAN to HSE06.", "At a charge of −1, it has 4 S at 2.41 Å, where Mg had 4 S at 2.44 Å. At a charge of +1, it has 4 S at 2.34 to 2.56 Å, where Mg had 4 S at 2.44 Å, and one S atom has moved 1.3 Å off its site, and two S have formed a bond of 2.11 Å. At a charge of 0 the defect has the localised hole. 66% of its orbital is on one S, with 10% on another S nearby. The first S's 2 bonds to Be, of 2.11 Å, lengthen by between 0.05 and 0.09 Å, its bond to Mg, of 2.40 Å, lengthens by 0.09 Å, and its bond to Li, of 2.41 Å, lengthens by 0.50 Å. The S moves 0.30 Å relative to those neighbours.", "These energies put the crystal 63 meV per atom above its competing phases of other formulas, so it is taken as level with them, which narrows the chemical potentials' range or fixes them.", "At a charge of 0 the defect can capture an electron from the conduction-band bottom, which frees 3.18 eV. The atoms then move, by 2.1 amu^½ Å in mass-weighted distance, and give 0.69 eV to phonons, so the emission peaks at 2.49 eV. Of that relaxation, 0.17 eV is the correction for the cell's size, mostly for the ions' polarisation beyond it. The motion and its forces are only those within the cell. By the forces that set off that motion, the phonons' mean energy is 46 meV, and so the Huang–Rhys factor is 15. That makes the band 0.42 eV wide at half its height in the cold, and 0.50 eV at 300 K. The two states' parabolas cross 2.2 eV up, which is the classical barrier to capture without light. Any error in HSE06's gap passes into these energies. Stiff modes rule the phonons' mean energy, so the Huang–Rhys factor is a lower bound. In our tests in GaN, this method's emission peaks were 0.15 to 0.9 eV too low.", "These numbers aren't settled, and are only for information. Counted from the valence-band top, the runs put the level (+1/0) at 0.34 eV.", "With the Fermi level less than 2.23 eV below the conduction-band bottom its energy is below zero, so it would form until it had pushed the Fermi level back. No growth is in equilibrium with so unstable a crystal. Its own atoms' chemical potentials are on average 0.06 eV higher than those that are used, and one element's may be many times that, which would shift the formation energies, but not the levels."]}, "run_times": {"this_property": ["Our DFT code, r²SCAN single point (8 atoms, 75 k-points): 3 s on 4 vCPUs (Intel Xeon 6975P-C).", "Our DFT code, HSE06 single point (8 atoms, 32 k-points): 5 s on 16 vCPUs (AMD EPYC).", "Our DFT code, r²SCAN single point with band energies (8 atoms, 147 k-points, bands at 4 k-points): 3 s on 4 vCPUs (Intel Xeon 6975P-C).", "Our DFT code, r²SCAN DFPT Γ-point phonons, permittivity and Born charges with their ground state (8 atoms, 75 k-points, further k-points of its own for the field's response): 24 s on 4 vCPUs (AMD EPYC).", "pydefect, finite-size charge corrections, 22 runs: 1 to 2 s each on 4 vCPUs (AMD EPYC), summing to 43 s.", "Its runs, timed or not, include those on the perfect crystal, and any on an element, but not those behind its hull of competing phases."]}}